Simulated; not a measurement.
{"formula": "Pd4AuS", "space_group": "C2/c", "property": "electric field gradients and quadrupole couplings", "method": {"name": "r²SCAN", "program": "dft", "known_error": "These runs use's own PAW data, which differ from the ground state's."}, "notes": ["The gradients are for atoms at rest. Vzz is the tensor's principal value of largest size. A coupling is the size of eQVzz/h, for the isotope's tabulated quadrupole moment Q (Stone, IAEA, INDC(NDS)-0833, 2021). A site's number counts its element's sites in the structure's order.", "Spin–orbit coupling is left out, which can move the gradients at and beside Au. In our tests it moved some heavy elements' by next to nothing, and Bi's in Bi₂Se₃ by over half."], "caution": "Some of these results are doubtful; see the notes after them.", "structure": {"cell": {"a": 13.448, "b": 5.283, "c": 5.51, "beta": 101.48}, "sites": [["Pd", "8f", 0.0884, 0.086, 0.9376], ["Pd", "8f", 0.1762, 0.3826, 0.6047], ["Au", "4e", 0, 0.401, 0.25], ["S", "4c", 0.25, 0.25, 0]], "relaxed_in": "r²SCAN", "starting_structure": "a calculated one from the Alexandria database"}, "values": {"sites": {"Pd1": {"Vzz_1e21_V_per_m2": null}, "Pd2": {"Vzz_1e21_V_per_m2": null}, "Au": {"Vzz_1e21_V_per_m2": 2.93, "asymmetry": 0.05, "Vzz_axis": "towards a neighbouring Pd", "isotope": "197Au", "quadrupole_coupling_size_MHz": 38.7, "highest_NQR_line_MHz": 19.4}, "S": {"Vzz_1e21_V_per_m2": 1.35, "asymmetry": 0.91, "isotope": "33S", "quadrupole_coupling_size_MHz": 2.26, "highest_NQR_line_MHz": 1.28}}}, "ground_state": {"method": "r²SCAN", "program": "dft", "energy_above_hull_meV_per_atom": 81, "magnetic_order": "none"}, "notes_on_the_results": {"notes": ["In 10²¹ V/m², Vzz comes out as +6.93 (asymmetry 0.39) at Pd1 and +3.61 (asymmetry 0.42) at Pd2. That isn't given as a value, since it's what is left of large parts that cancel, on which our codes have disagreed.", "At Au, a coarser mesh of k-points changes the gradient by 8%.", "By Löwdin's projections in the DFT code, Au's d orbitals hold 9.77 electrons, and dxy + dx²−y² − (dxz + dyz)/2 − dz² is +0.02, with z along the axis of Vzz. These counts move charge from anions to cations, so they compare only between sites with like neighbours, and to about 0.03 electron. A positive imbalance makes Vzz more positive, but uneven p orbitals, which aren't counted, often outweigh it.", "The gradient at Au is less sure than the known error says. Those of linear gold(I) were 11 to 38% too small, and those of square-planar gold(III) up to 1.9 mm/s off, most of all where the measured one is near zero.", "At S, a coarser mesh of k-points may change the gradient by up to a quarter, or by 0.04 × 10²¹ V/m² where it is small.", "Where the asymmetry is near 1, Vzz's sign and axis say little."]}, "run_times": {"this_property": ["r²SCAN single point with electric field gradients (12 atoms, 960 k-points): 57 s on 16 vCPUs (Intel Xeon).", "r²SCAN single point with electric field gradients on a coarser k-mesh as a check (12 atoms, 480 k-points): 94 s on 4 vCPUs (Intel Xeon).", "r²SCAN single point (12 atoms, 480 k-points): 25 s on 16 vCPUs (Intel Xeon).", "Together these used 28 vCPU-minutes."]}}